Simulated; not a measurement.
{"formula": "YCu2Al", "space_group": "Fm-3m", "property": "relaxed structure and formation energy", "method": {"name": "r²SCAN", "program": "dft", "known_error": "On alloys and other crystals with few anions or none in our tests, it missed measured formation enthalpies by 0.05 eV per atom and volumes by 1.5% on average. Its competing phases and elements may have used any of our builds. Put on one zero, their energies agreed within 0.13 meV per atom in nine of ten, but about one magnetic run in fifty ended in another state."}, "notes": ["A learned potential took the relaxation's first steps, and DFT finished it. No distortion of lower symmetry was looked for, except any that an order of spins or orbitals brings, so the crystal may be unstable against one.", "The hull is built from a list of measured and predicted phases of these elements, in the same method. Most of those were relaxed by a learned potential and then loosely by DFT, which in a few left the potential's cell as it was.", "In our tests the cohesive energies of 22 transition metals missed by 0.4 eV per atom on average, and a compound carries its elements' errors in proportion.", "The states at the Fermi level are averaged over about 0.1 eV.", "The formation energy is relative to hcp Y (ferromagnetic in r²SCAN, unlike the real metal; the moments lower that metal by about 40 meV per Y atom), fcc Cu and fcc Al."], "structure": {"cell": {"a": 6.422}, "sites": [["Y", "4a", 0, 0, 0], ["Cu", "8c", 0.25, 0.25, 0.25], ["Al", "4b", 0.5, 0.5, 0.5]], "relaxed_in": "r²SCAN", "before_relaxation": {"source": "a guess, made by putting other elements into a known structure and scaling its cell", "space_group": "Fm-3m", "cell": {"a": 6.458}, "sites": [["Y", "4a", 0, 0, 0], ["Cu", "8c", 0.25, 0.25, 0.25], ["Al", "4b", 0.5, 0.5, 0.5]]}}, "values": {"formation_energy_eV_per_atom": -0.356, "energy_above_hull_meV_per_atom": 53, "cohesive_energy_eV_per_atom": 4.23, "band_gap_eV": 0.0, "states_at_fermi_level_per_eV_per_atom": 0.34, "unenhanced_sommerfeld_coefficient_mJ_per_K2_per_mol_of_atoms": 0.81, "density_g_per_cm3": 6.09, "volume_Å3_per_atom": 16.55, "magnetic_order": "none", "dimensions_of_bonding": 3, "is_polar": false, "nearest_neighbours_Å": {"Cu–Al": 2.78, "Y–Cu": 2.78}, "neighbours": {"Y": "8 Cu at 2.78 Å and 6 Al at 3.21 Å", "Cu": "4 Y at 2.78 Å, 4 Al at 2.78 Å and 6 Cu at 3.21 Å", "Al": "8 Cu at 2.78 Å and 6 Y at 3.21 Å"}, "lowest_mixture_of_other_formulas": [{"formula": "Y6Cu16Al7", "space_group": "Fm-3m", "share_of_atoms": 0.659, "formation_energy_eV_per_atom": -0.395, "structure_is_by_analogy": true}, {"formula": "YCuAl", "space_group": "P-62m", "share_of_atoms": 0.273, "formation_energy_eV_per_atom": -0.483, "structure_is_from": "the Materials Project"}, {"formula": "YCu2", "space_group": "Imma", "share_of_atoms": 0.068, "formation_energy_eV_per_atom": -0.244, "structure_is_from": "the Materials Project"}], "energy_above_that_mixture_meV_per_atom": 53}, "notes_on_the_results": {"notes": ["Another structure of this formula, one from Alexandria in space group P6_3/mmc, lies 36 meV per atom below the crystal. That structure has a formation energy of −0.392 eV per atom and 17.3 Å³ per atom, and is listed with 8 atoms in its primitive cell. On its own mesh of k-points, that structure's gap is zero in r²SCAN.", "The relaxed crystal is itself among the listed phases, one built by analogy.", "No lower state came from starting with parallel spins."]}, "run_times": {"relaxation_and_ground_state": ["The learned potential PET-MAD, first guess at the structure, which DFT may not use (4 atoms): 13 s on 4 vCPUs (AMD EPYC).", "r²SCAN single point, 4 runs (4 atoms): from 3 s (5×5×5 k-mesh, spin-polarised) to 4 s (8×8×8 k-mesh, spin-polarised, light settings) on 4 vCPUs (AMD EPYC), summing to 13 s.", "r²SCAN relaxation, 2 runs (4 atoms): 6 s (8×8×8 k-mesh, 4 steps) and 6 s (15×15×15 k-mesh, 2 steps) on 4 vCPUs.", "r²SCAN single point with band energies (4 atoms, 9×9×9 k-mesh, bands at 132 k-points): 12 s on 4 vCPUs (Intel Xeon).", "Together these used 3.3 vCPU-minutes."]}}